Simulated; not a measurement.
{"formula": "Li4TaNb3O12", "space_group": "R3", "property": "point defect", "of": {"defect": "Tm on Li's site", "site": ["Li", "3a", 0, 0, 0.4984]}, "method": {"name": "r²SCAN supercell at one k-point, searched from several starting structures in PBEsol, relaxed in VASP, given its energies by single points in our DFT code, corrected for its size, and set against HSE06's band edges, with VASP's changes of energy in a larger supercell of 220 atoms, with the 4f electrons of Tm held in the core, as many as Tm³⁺ has", "program": "VASP 6.6.1 for the supercells' structures, with our DFT code for their energies, our DFT code for the band edges and the permittivity, and pydefect 0.10.1 for the correction", "known_error": "This sort of defect wasn't checked systematically, but donors' levels deeper than 0.1 eV were 0.4 eV from measured ones on average, and anion vacancies' 0.6 eV; any level at which the 4f shell of Tm gains or loses an electron is missing, and so is any charge that needs one; formation energies were 0.5 eV off for Schottky and Frenkel pairs, nearly all in halides, and a like calculation of neutral oxygen vacancies was 0.8 eV off; those tests had no larger supercell. All those tests but the oxygen vacancies' had VASP's energies for the supercells, and not our DFT code's. The cells weren't relaxed again in our DFT code, which would usually change the energies only slightly."}, "notes": ["The 4f electrons of Tm are held in the core, so any band edge, level or trapping that they would bring is left out.", "The remaining notes are on the crystal's structure and ground state.", "In a wide-gap oxide of Ti, V, Nb, Ta, Mo or W, the gap in r²SCAN is typically 0 to 15% below the measured edge of absorption, by our tests."], "caution": "Some of these results are doubtful; see the notes after them.", "values": {"host_band_gap_eV": 5.03, "stable_charges": [2, 1], "further_charges_may_be_stable": true, "transition_levels": [{"charges": "+2/+1", "above_valence_band_eV": null, "below_conduction_band_eV": null}], "formation_energy_with_fermi_level_at_valence_band_top_eV": {"+2": -6.73, "+1": null}, "formation_energy_with_fermi_level_in_mid_gap_eV": -1.69, "growth_for_these_energies": {"favours_the_defect": "most", "chemical_potentials_from_elements_at_0_K_eV": {"Tm": -5.25, "Li": -1.74}, "in_equilibrium_with": ["solid LiTaO₃ from the Materials Project", "solid LiNbO₂ from the Materials Project", "solid TmNbO₄ from the Materials Project"]}, "unpaired_electrons_outside_4f_shells": {"+2": 0, "+1": 1}}, "structure": {"cell": {"a": 5.137, "c": 27.725}, "sites": [["Li", "3a", 0, 0, 0], ["Li", "3a", 0, 0, 0.248], ["Li", "3a", 0, 0, 0.4984], ["Li", "3a", 0, 0, 0.7486], ["Ta", "3a", 0, 0, 0.3573], ["Nb", "3a", 0, 0, 0.1076], ["Nb", "3a", 0, 0, 0.6077], ["Nb", "3a", 0, 0, 0.8577], ["O", "9b", 0.0099, 0.3783, 0.4732], ["O", "9b", 0.0105, 0.6318, 0.723], ["O", "9b", 0.0101, 0.6316, 0.2232], ["O", "9b", 0.0108, 0.3799, 0.9732]], "relaxed_in": "r²SCAN", "starting_structure": "an ordered model of a disordered alloy, made by putting other elements into a structure from the Materials Project or the Crystallography Open Database and relaxing it with the learned potential PET-OMat"}, "ground_state": {"method": "r²SCAN", "program": "our DFT code", "energy_above_hull_meV_per_atom": 1, "magnetic_order": "none"}, "notes_on_the_results": {"notes": ["Charges from +2 to 0 were calculated, in a supercell of 80 atoms whose images lie 10.3 Å apart. There, at one mean-value k-point, away from Γ, VASP relaxed 30 defect structures with PBEsol, and then, with r²SCAN, the best at each charge that the defect held. A relaxation stops, often at its first step in the second functional, once it is predicted to gain under 4 meV more in the first or 8 meV in the second, and that gain is counted. One that runs out of steps may have up to 50 meV left. The size correction (after Kumagai and Oba) uses a static permittivity of 26 to 41 by axis. Each of three sites of Li had its own search through the charges. The numbers here are for the site Li3, on which the defect costs least in PBEsol at a charge of +2. Of the four sites that Li has, only three were calculated.", "Aligned by the mean electrostatic potential, HSE06's valence-band top lies 0.72 eV below r²SCAN's, and its conduction-band bottom 0.37 eV above r²SCAN's, whose gap is 3.94 eV with the supercell's settings. These values leave out spin–orbit coupling, which narrows the ground state's gap by 0.05 eV. Unless it is said below, a deep level stays put while those edges move, so its depth changes by that edge's shift.", "The formation energies and levels are from single points in our DFT code with r²SCAN, at the same k-point, on the structures that VASP relaxed: the perfect cell's and the defect's at a charge of +2, and also as the trapped electron distorts it. The elements' energies are our DFT code's too, as the chemical potentials are. The structures, the spins, the orbitals that decide which states count, the band masses, the changes in the larger supercell and the relaxation that follows a capture are VASP's. So are r²SCAN's own gap and band edges above. Any other structure's energy is VASP's, plus the two codes' difference at the nearest of those charges. Our DFT code holds the 4f electrons of Tm in the core too, with an f projector that was set by agreement with VASP.", "With r²SCAN, VASP also relaxed the states that are stable or nearly so in a larger supercell, of 220 atoms whose images lie 13.6 Å apart, and corrected them likewise. That changed their energies by +0.15 eV at +2 and −0.06 eV at +1 with the electron trapped. The results include those changes, while the structures, the relaxation that follows a capture and any other state's energy are the first cell's. Counting from the valence-band top, the first cell alone gave (+2/+1) at 4.53 eV; (+1/0) not settled. Not all of that is settled. A still larger cell might move (+2/+1) and the formation energy by up to as much again, either way.", "It isn't known whether the defect can turn negative.", "At a charge of +2, it has 6 O at 2.12 to 2.32 Å, where Li had 6 O at 2.04 to 2.26 Å. At a charge of +1 the defect has the localised electron. 33% of its orbital is on one Nb, with 40% in all on three more Nb nearby. The first Nb's 6 bonds to O, of 1.88 to 2.16 Å, change by between −0.11 and +0.10 Å.", "These energies put the crystal 1 meV per atom above its competing phases of other formulas, which is within the functional's error, so it is taken as level with them, which narrows the chemical potentials' range or fixes them.", "No figures are given for its capture of a hole at a charge of +1, since the larger supercell changed the energies of the two charges very unequally, but the atoms' relaxation between them was calculated only in the smaller one.", "The levels on the other sites are only for information, and are from r²SCAN's energies in the first supercell, counted from HSE06's valence-band top. On Li1 it costs 0.13 eV more in mid-gap, and has (+2/+1) at 4.51 eV; (+1/0) not settled. On Li2 it costs 0.09 eV more in mid-gap, and has (+2/+1) at 4.49 eV; (+1/0) not settled. So a lower state on another site may have been missed.", "At a charge of +1 the electron is loosely trapped. In our tests such ones came out up to 1.1 eV deeper than in HSE06, so that charge's energy and levels aren't settled. Whether a charge more negative than +1 is stable isn't known, since that turns on an energy that this method can't give.", "These numbers aren't settled, and are only for information. With the Fermi level at the valence-band top, the formation energy came out at −2.40 eV at a charge of +1 and 2.62 eV or less at 0. A bound isn't a run's energy, but that of the next charge with a weakly bound carrier added. A localised carrier's energy is from an orbital of the distorted cell without it, and moves with its band edge from r²SCAN to HSE06. Counted from the valence-band top, the runs put the level (+2/+1) at 4.33 eV.", "O₂ is taken as no richer than at 1000 K and 1 bar, and all else is at 0 K. With the Fermi level less than 3.36 eV above the valence-band top its energy is below zero, so it would form until it had pushed the Fermi level back.", "Only the nearest neighbours are listed, so longer bonds may be left out. An element's sites are numbered in the order in which the structure lists them. In such a compound of Nb and Ta, HSE06's gap may be too wide as well as too narrow, and the levels' depths err with it. The edges' error also passes into the formation energies of charged states, and of those with a shallow or localised carrier."]}, "run_times": {"this_property": ["Our DFT code, r²SCAN single point, 2 runs: 5 s (20 atoms, 49 k-points) and 16 s (80 atoms, 1 k-point) on 4 vCPUs.", "Our DFT code, r²SCAN single point, 2 runs (80 atoms, 1 k-point, charged cell): 17 s each on 16 vCPUs (Intel Xeon).", "Our DFT code, HSE06 single point with band energies (20 atoms, 32 k-points, bands at 6 k-points): 65 s on 16 vCPUs (AMD EPYC).", "Our DFT code, r²SCAN single point with band energies, 2 runs (20 atoms, 108 k-points): 17 s (bands at 4 k-points) and 39 s (bands at 14 k-points) on 4 vCPUs.", "Our DFT code, r²SCAN DFPT Γ-point phonons, permittivity and Born charges with their ground state (20 atoms, 49 k-points, further k-points of its own for the field's response): 37 s on 16 vCPUs (AMD EPYC).", "pydefect, finite-size charge corrections, 35 runs: 2 to 5 s each on 4 vCPUs, summing to 81 s.", "Its runs, timed or not, include those on the perfect crystal, and any on an element, but not those behind its hull of competing phases."]}}